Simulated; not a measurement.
{"film": "amorphous InGaZnO₄", "defect": "one added H", "method": "Plane-wave PAW DFT in VASP 6.6.1, with the potentials In_d, Ga_d_GW, Zn, O and H, at 450 eV, in a periodic amorphous cell of about 72 metal atoms, made self-consistent at the one k-point (¼, ¼, ¼). Each run begins with a rough one in PBEsol, which in a charged cell gives a BRMIX warning, as it starts from neutral atoms. Every run is a single point at a structure that r²SCAN relaxed in our DFT code, in a cell that a learned potential had quenched. A defect's structure is a minimum from a search about one site. It needn't be the lowest there, nor its charge the stable one. The cell has one defect for about 100 O, and a uniform background cancels any charge. Its O are matched to the perfect film's by the least movement, which also names any vacant site, and a distance from the defect is from the nearest of that site and its H. r²SCAN and LAK are meta-GGAs, and HSE06 is a screened hybrid. A shift is a core electron's binding energy, as XPS sees it, less its element's mean in the perfect cell. An initial-state shift has no hole, and is that of the depth of r²SCAN's 1s level, for the metals too. A shift with the hole comes from the cost in total energy of taking an electron from one atom's O 1s, In 3d, Ga 2p or Zn 2p shell and out of the cell, while the valence electrons relax, without spin, and the atoms and the other core electrons are held. That cost less the 1s level's depth is set against its mean over eight O, or two atoms of that metal, drawn at random from the perfect cell, and the difference is added to the initial-state shift. A defect's cell is aligned with the perfect one on the levels of the half of the atoms that lie furthest from the defect. The atoms described are any hydroxyl's O, the nearest metal to any H on metal and, where electrons are trapped, the nearby metal or pair of metals whose spheres gain most s electrons in r²SCAN. Beside an H, those must also match the metals that hold the electrons in our DFT code. If that leaves no O or no metal, the most changed one is added, which is that within 4 Å whose 1s level the defect moves most, up or down. In, Ga and Zn count as bonded to O within 2.65, 2.35 and 2.5 Å, and to H within 2.45, 2.2 and 2.25, and H to O within 1.3.", "film's_making": "The film is modelled by 8 cubic, periodic and stoichiometric cells of 168 atoms, with no surface and no hydrogen of their own. A learned potential cooled each from a melt, at 10 K/ps from 1,900 to 700 K, at no pressure. r²SCAN relaxed the cells to zero pressure, though a cube keeps a shear stress of about 1 GPa, and aged them: it put a vacancy (neutral, and +2) or a proton at each O, or a hydride beside each metal atom, relaxed, undid that and relaxed again, and kept any form that was over 0.04 eV lower with no O–O or metal–metal bond. A wider search can still find lower ones. A sputtered or ALD film isn't made so, and its structure may differ.", "known_errors": "An initial-state shift can have the wrong sign beside a defect: in our first 450 or so defects, r²SCAN's hole added 0.4 to 1.0 eV at a hydroxyl, and took 0.3 to 1.0 eV from a metal with trapped electrons, 0.2 ± 0.1 from a hydride's metal and 0.1 ± 0.2 from an O beside a vacancy. Beside a charged defect that was alone, with no free carriers, the shifts would be roughly 0.2 eV higher for each positive charge and lower for each negative one, which can be 100% of them, and that isn't added. The few drawn atoms leave the zero of the shifts with a hole unsure by about 0.04 eV, or 8% of a shift of 0.5 eV. In five defects' cells, a cutoff of 600 eV or four k-points moved r²SCAN's shifts by at most 0.01 eV, or 2% of their mean size. Between gases, such shifts were within about 5% of those of PySCF with all electrons, though each metal had only two or three gases. No larger cell was tried, and no second code has repeated a film.", "lab_check": "Against hydroxyls' measured O 1s shifts in eight crystalline hydroxides and oxyhydroxides, r²SCAN's were 14% (0.16 eV) off on average, mostly too small, which passes our bar of 25%. LAK's and HSE06's were 12% off. In amorphous InGaZnO₄, ZnGa₂O₄ and ZnAl₂O₄, seven separations of O 1s from a metal's line, less the same in that metal's own oxide, were 92% (0.23 eV) off in r²SCAN, which misses that bar, though the sources themselves scatter by 0.1 to 0.3 eV. The shifts of metal–metal bonds in GaSe and InSe had the right sign and were 33% too small, but are too few for a test. No shift at a vacancy or a hydride was checked.", "series": "XPS shifts: added H atoms in amorphous InGaZnO₄", "cell": {"name": "cell 2, site 134", "atoms_with_no_defect": "In24 Ga24 Zn24 O96", "side_Å": 12.93, "film's_density_g/cm³": 5.84}, "charge": "−1", "hydrogen_is": "a hydroxyl", "atoms_within_4_Å_of_the_defect_or_described_below,_by_their_numbers_in_this_cell,_xyz_in_Å": "H 168: 0.00 0.00 0.00; O 133: -0.24 -0.76 0.57; O 162: 0.02 1.36 -1.19; Ga 45: -2.14 -1.36 0.39; Zn 51: 0.65 -1.00 2.31; Zn 54: -1.60 0.65 -2.01; In 22: -0.10 3.02 0.25; O 80: -2.42 -1.25 -1.49; O 77: 0.88 -2.56 -1.63; Ga 32: 2.10 -2.45 -0.30; In 9: -2.70 1.08 1.44; O 86: 1.90 2.58 0.68; O 136: 2.04 -2.12 1.48; Ga 27: 1.12 1.91 -2.56; Zn 60: 0.93 -1.30 -3.06; O 103: 0.05 2.43 2.54; O 134: -3.19 1.22 -0.99; O 139: -1.74 -3.04 0.98; O 138: -0.81 -0.42 -3.54; O 123: 2.12 0.33 3.00; Ga 40: 1.85 2.07 2.48; O 137: 2.07 0.36 -3.11; O 88: -2.18 3.07 0.71", "about_this_form": ["A wider search in r²SCAN has since found a lower form at this site and charge.", "In r²SCAN this form's highest filled level lies over the conduction edge or within 0.3 eV of it, so in a larger cell the band may take its electrons.", "Its H is bonded as at charge +1, and metals nearby trap the two further electrons. Except in Ga-rich films with no In, such forms nearly always lie over their site's form at +1 in HSE06, even with the Fermi level at the conduction edge.", "The film doesn't go back once this defect is undone, so its changes include a lasting rearrangement."], "atoms": [{"line": "O 1s of atom 133", "is": "a hydroxyl's O", "neighbours_(and_how_many_O_each_metal_has)": "Zn at 1.96 Å (4 O), Ga at 2.01 Å (4 O); H at 0.980 Å", "from_the_defect_Å": 0.98, "in_the_perfect_film": "Ga at 1.86 Å (4 O), Zn at 1.99 Å (4 O), In at 2.02 Å (5 O)", "moved_from_there_Å": 1.4, "initial-state_shift_in_r²SCAN_eV": -0.13, "of_which_the_change_from_the_perfect_film_eV": -0.15, "shift_with_the_hole_eV": {"r²SCAN": 0.43, "LAK": 0.5, "HSE06": 0.36}}, {"line": "In 3d of atom 9", "is": "a metal with a share of the trapped electrons", "neighbours": "O at 2.11, 2.18, 2.49 and 2.52 Å; nearest metal Ga at 2.72 Å", "from_the_defect_Å": 3.25, "in_the_perfect_film": "O at 2.02, 2.05, 2.09, 2.33 and 2.35 Å; nearest metal Ga at 3.13 Å", "moved_from_there_Å": 0.19, "s_electrons_gained_in_r²SCAN": 0.22, "initial-state_shift_in_r²SCAN_eV": -0.06, "of_which_the_change_from_the_perfect_film_eV": -0.34, "shift_with_the_hole_eV": {"r²SCAN": -0.75, "LAK": -0.75, "HSE06": -0.84}}], "other_atoms_within_4_Å": {"columns": "the atom (and its neighbours), its distance from the defect in Å, its initial-state shift in r²SCAN, and the change in that from the perfect film, in eV", "rows": ["O 162 (InGaZn) 1.81 -0.12 0.27", "Ga 45 (4 O) 2.57 -0.10 -0.07", "Zn 51 (4 O) 2.60 -0.19 -0.09", "Zn 54 (5 O, was 4 O) 2.65 -0.01 0.01", "In 22 (6 O) 3.03 -0.20 -0.09", "O 80 (InGaZn2) 3.10 -0.24 -0.33", "O 77 (GaZn2) 3.16 -0.04 -0.06", "Ga 32 (4 O) 3.25 -0.06 0.08", "O 86 (InGa2) 3.27 -0.06 -0.16", "O 136 (GaZn2) 3.30 -0.23 -0.18", "Ga 27 (4 O) 3.39 0.02 0.04", "Zn 60 (4 O) 3.45 0.00 -0.03", "O 103 (InGa2) 3.51 0.03 -0.03", "O 134 (In3Zn) 3.56 -0.56 -0.26", "O 139 (InGaZn, was InGaZn2) 3.64 -0.56 -0.75", "O 138 (GaZn3) 3.65 0.29 0.03", "O 123 (Ga2Zn) 3.69 0.20 0.12", "Ga 40 (4 O) 3.72 -0.07 0.00", "O 137 (In2GaZn) 3.76 0.46 -0.09", "O 88 (In4) 3.83 -0.01 -0.30"]}, "initial-state_shifts_in_r²SCAN_of_the_cell's_95_O_other_than_a_hydroxyl's": {"mean_change_from_the_perfect_film_of_the_12_within_4_Å_eV": -0.14, "greatest_eV": {"here": 0.82, "at_the_same_sites_in_the_perfect_film": 0.64}, "number_over_+0.8_eV": {"here": 1, "at_the_same_sites_in_the_perfect_film": 0}}, "rough_addition_to_the_shifts_beside_the_defect_if_it_were_alone,_with_no_background_or_free_carriers,_as_a_point_charge_in_the_film's_calculated_static_permittivity_eV": -0.2, "mean_seconds_for_one_hole_on_16_vCPUs,_with_the_last_two_starting_from_r²SCAN's_orbitals": {"the start in PBEsol": 256, "r²SCAN": 342, "LAK": 492, "HSE06": 2444}, "run_times": ["r²SCAN ground state, with core levels and field gradients, in VASP, 2 runs (168 to 169 atoms): 444 to 1,333 s each on 16 vCPUs (AMD EPYC, Intel Xeon).", "single points with a core hole in r²SCAN, then LAK, then HSE06, in VASP, 2 runs (169 atoms): 3,405 to 3,665 s each on 16 vCPUs (Intel Xeon).", "LAK ground state, with core levels and field gradients, in VASP (169 atoms): 1,356 s on 16 vCPUs (Intel Xeon).", "HSE06 ground state, with core levels and field gradients, in VASP (169 atoms): 3,130 s on 16 vCPUs (Intel Xeon)."]}